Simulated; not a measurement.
{"formula": "PbCl2", "space_group": "Pnma", "property": "an insulator's quasiparticle gap, as photoemission measures it", "method": {"name": "a repeat of G₀W₀, starting from the crystal as relaxed in r²SCAN+rVV10", "program": "VASP 6.6.1", "settings": {"start": "r²SCAN"}, "as_run": ["G₀W₀ was repeated only on a coarser k-mesh and with the smaller bases, with no estimate of the repeat's own error. The corrections for finer meshes and for the largest basis are our DFT code's in both results, and are unchecked."], "by_quantity": ["band gap, least direct gap: G₀W₀ from r²SCAN"], "the_first_calculation_in_general": "One step of many-body perturbation theory corrects a starting functional's band edges for screened exchange and correlation. Excitons, phonons and spin–orbit coupling, which usually lower absorption edges, are left out. Started from r²SCAN it averaged 0.1 eV above 24 simple solids' measured gaps, and started from HSE06 0.3, scattering by 0.2. From r²SCAN, shallow filled d levels left gaps too narrow, by 1.4 eV in CuCl and 0.5 in ZnO, probably partly because our basis is incomplete. Our DFT code calculates the quasiparticle levels. Our own scripts extrapolate them in plane waves and k-points, interpolate the corrections onto the crystal's denser bands, and for heavy atoms may estimate spin–orbit coupling from its effect in r²SCAN."}, "caution": "Some of these results are doubtful; see the notes after them.", "structure": {"cell": {"a": 7.565, "b": 4.52, "c": 9.05}, "sites": [["Pb", "4c", 0.2382, 0.25, 0.0966], ["Cl", "4c", 0.0208, 0.25, 0.8382], ["Cl", "4c", 0.1422, 0.25, 0.4247]], "relaxed_in": "r²SCAN+rVV10", "starting_structure": "a measured one from the Crystallography Open Database"}, "values": {"band_gap_by_G₀W₀_from_r²SCAN_in_eV": 5.67, "least_direct_gap_by_G₀W₀_from_r²SCAN_in_eV": 5.78, "excess_of_the_least_direct_gap_over_the_band_gap_by_G₀W₀_from_r²SCAN_in_eV": 0.11}, "notes_on_the_results": {"notes": ["VASP repeated G₀W₀ from r²SCAN on the ground state's structure, with its own PAW files, on 2 k-points. A band edge lies off that mesh, so the two codes are taken to differ there as they do on it. VASP also repeated the runs that extrapolate the basis, up to a cutoff of 165 eV in the screening, on a coarse mesh. The corrections for finer meshes and higher cutoffs are our DFT code's.", "Band gap by G₀W₀: 5.67 eV with VASP's runs in place of those of our DFT code, against 5.64 from our DFT code alone. The least direct gap is 5.78 eV, against 5.76.", "G₀W₀ was repeated only on a coarser k-mesh and with the smaller bases, with no estimate of the repeat's own error. The corrections for finer meshes and for the largest basis are our DFT code's in both results, and are unchecked."]}, "run_times": {"this_calculation": ["VASP, G₀W₀@r²SCAN quasiparticle energies with their ground state, 2 runs (12 atoms, 2 k-points): 3.8 min (832 bands, 105 eV screening cutoff) and 4.0 min (768 bands, 100 eV screening cutoff) on 16 vCPUs (AMD EPYC).", "VASP, G₀W₀@r²SCAN quasiparticle energies with their ground state (12 atoms, 2 k-points, 1,560 bands, 165 eV screening cutoff): 11 min on 60 vCPUs (Intel Xeon).", "Together these used 13 vCPU-hours."]}}